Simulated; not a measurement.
{"material": "amorphous Ga₂Ti₂O₇ on monolayer WS₂", "family": "amorphous insulators on monolayer channels", "design": {"channel": "WS2", "host": "Ga", "guest": "Ti", "share": 0.5, "nitrogen": 0}, "what": "one periodic stack of amorphous Ga₂Ti₂O₇ and monolayer WS₂, with two interfaces", "formula": "Ga22Ti22W12H8O81S24", "method": "A stack is periodic, with one perfect trigonal prismatic sheet of 12 formula units between the two faces of a film of the insulator. The film was melted and quenched alone by the learned potential PET-MAD, with every mass set to 25 u, and four hydrogens on each face, which extra anions balance (two H₂O in an oxide). Restraints kept it within 21 Å, the anions apart, and each hydrogen on an anion near its face. That potential, with D3's dispersion, laid the sheet on the film and set the stack's height. Then r²SCAN+rVV10 relaxed its atoms for up to about eight steps at Γ, and r²SCAN at one other k-point lined up the sheet and the film's middle by the potentials at their atoms. The insulator's edges are medians over 6 cells of the glass alone, which PET-MAD quenched and r²SCAN relaxed. They are from PBE0 with 1/ε∞ of exact exchange, in one snapshot of PET-MAD's zero-point and 300 K vibrations. The sheet is cut from the 2H crystal, as r²SCAN+rVV10 relaxes that. Its edges are the free sheet's in HSE06, each moved as spin–orbit coupling moves r²SCAN's. The code is our DFT code, but for the crystal, the spin–orbit shifts and the glass's ε∞, which are VASP's.", "check_against_measurements": {"summary": "This method failed its check, against 20 barriers for holes by photoemission on MoS₂ and WS₂ of one or more layers. A change of insulator was 1.31 eV off (root mean square), where 0.5 was allowed and predicting no change gives 1.28. The values were 1.0 eV off, and the worst, one each of TiO₂ and ZnO, 2.5 eV. Three changes of channel on silica were 0.95 eV off, against 0.57. Six conduction edges by internal photoemission were from 0.4 eV too low to 1.4 eV too high. These figures are from before hydrogen was tethered to the anions in the melt. The channel's gap, which the barrier for electrons subtracts, is unchecked, as are the density, the permittivity and the bonds.", "properties": {}}, "caveats": ["The barriers rest on the dipoles of the film's faces, which the potential and the assumed amount of hydrogen set, and the standard errors leave that out. The potential feels no long-range field, and nothing keeps a film unpolarised. So a stack's barriers are for the film's middle, between faces whose own can differ by 2 eV. An insulator that is grown on a sheet may meet it quite differently, and its screening of the sheet's gap isn't included.", "A stack has a gap if r²SCAN gives it over 0.3 eV at its one k-point. The others are averaged in, and the mean is unsound if they are the majority.", "By our own rule, a cell is partly crystallised if its cations' strongest Bragg peak is over half a perfect crystal's. Glassy ones have 0.15 to 0.4 of it, and some lie between.", "The hybrid's gaps of these glasses can miss those of real films by about 2 eV either way. Silica's is 9.9 eV against a measured 8.9 (Afanas'ev and Stesmans, 2000).", "The quick quench leaves defects in some films, such as molecules of water, or silicon with under four anions."], "this_stack": {"electron_barrier_ev": 0.427, "hole_barrier_ev": 2.845, "r2scan_gap_at_one_k_point_ev": 1.587}, "mean_of_all_stacks": {"electron_barrier_ev": 0.601, "hole_barrier_ev": 2.67, "percent_with_a_gap": 100.0}, "partly_crystallised": false, "strongest_bragg_peak_of_the_cations": 0.261, "closest_pair_across_without_hydrogen": {"atoms": "S–O", "angstrom": 2.93}, "hydrogens_on_no_anion": 0, "oxygens_with_two_or_more_hydrogens": 0, "quench_ps": 14.4, "structure_from_learned_potential": {"lattice_angstrom": [[10.97, 0.0, 0.0], [-5.485, 9.5, 0.0], [0.0, 0.0, 24.033]], "sites_fractional": [["W", 0.1375, 0.6389, 0.0632], ["S", 0.8067, 0.307, 0.9977], ["S", 0.8061, 0.3073, 0.1265], ["W", 0.3042, 0.9729, 0.0625], ["S", 0.9727, 0.6399, 0.9971], ["S", 0.9706, 0.6413, 0.1269], ["W", 0.1386, 0.1405, 0.0623], ["S", 0.8056, 0.8077, 0.9962], ["S", 0.8045, 0.8068, 0.1265], ["W", 0.3052, 0.4732, 0.0622], ["S", 0.9727, 0.1409, 0.9969], ["S", 0.9716, 0.1403, 0.1273], ["W", 0.4724, 0.807, 0.0621], ["S", 0.1387, 0.4741, 0.9974], ["S", 0.1391, 0.4732, 0.1277], ["W", 0.4718, 0.3071, 0.0622], ["S", 0.1397, 0.9742, 0.997], ["S", 0.1383, 0.9738, 0.1272], ["W", 0.6386, 0.6406, 0.0612], ["S", 0.3054, 0.3067, 0.9971], ["S", 0.3059, 0.3073, 0.1274], ["W", 0.8054, 0.9739, 0.0618], ["S", 0.4708, 0.6405, 0.9967], ["S", 0.4728, 0.6408, 0.1268], ["W", 0.6389, 0.1399, 0.0621], ["S", 0.3024, 0.8042, 0.9989], ["S", 0.3058, 0.8072, 0.1276], ["W", 0.8052, 0.4739, 0.062], ["S", 0.4708, 0.1391, 0.9979], ["S", 0.4717, 0.1401, 0.1268], ["W", 0.9717, 0.8076, 0.0618], ["S", 0.6384, 0.4722, 0.9965], ["S", 0.6386, 0.4752, 0.1263], ["W", 0.9734, 0.3071, 0.0623], ["S", 0.6385, 0.9739, 0.9971], ["S", 0.639, 0.9742, 0.1269], ["Ga", 0.0298, 0.6026, 0.8234], ["O", 0.5945, 0.971, 0.6987], ["O", 0.291, 0.7119, 0.6684], ["O", 0.7648, 0.1499, 0.6262], ["O", 0.4935, 0.854, 0.7979], ["Ga", 0.1471, 0.2393, 0.3414], ["O", 0.2119, 0.959, 0.742], ["O", 0.087, 0.4756, 0.4812], ["O", 0.755, 0.8454, 0.8301], ["O", 0.8227, 0.1251, 0.8711], ["Ti", 0.0417, 0.9376, 0.3579], ["Ga", 0.0636, 0.2995, 0.5035], ["O", 0.6071, 0.5436, 0.8293], ["Ga", 0.2157, 0.3063, 0.6447], ["O", 0.3441, 0.4854, 0.7638], ["Ga", 0.0672, 0.8793, 0.7966], ["O", 0.3961, 0.0359, 0.6741], ["O", 0.737, 0.9931, 0.539], ["Ga", 0.0052, 0.6828, 0.598], ["Ti", 0.3946, 0.3439, 0.452], ["Ti", 0.2154, 0.4558, 0.8145], ["O", 0.1791, 0.7897, 0.8292], ["Ti", 0.3247, 0.15, 0.7121], ["O", 0.1147, 0.5342, 0.7714], ["O", 0.4695, 0.5486, 0.4484], ["Ga", 0.879, 0.2078, 0.4064], ["O", 0.3978, 0.6858, 0.5347], ["O", 0.8949, 0.6054, 0.4282], ["Ti", 0.0542, 0.4163, 0.3024], ["O", 0.498, 0.8959, 0.5957], ["O", 0.8791, 0.2782, 0.283], ["Ti", 0.871, 0.3519, 0.6092], ["O", 0.9231, 0.8336, 0.7367], ["O", 0.7238, 0.5414, 0.7312], ["O", 0.2912, 0.3013, 0.3916], ["O", 0.0071, 0.6768, 0.5219], ["O", 0.8492, 0.6956, 0.6229], ["O", 0.978, 0.5141, 0.2421], ["Ga", 0.5028, 0.2896, 0.5941], ["Ti", 0.3513, 0.7975, 0.8472], ["O", 0.3201, 0.4956, 0.6233], ["O", 0.4576, 0.2742, 0.7586], ["Ti", 0.8809, 0.0772, 0.5916], ["O", 0.9427, 0.1396, 0.4637], ["O", 0.6435, 0.8505, 0.4554], ["Ti", 0.231, 0.8508, 0.6827], ["Ga", 0.9138, 0.0485, 0.8342], ["Ti", 0.5473, 0.7122, 0.4034], ["O", 0.8661, 0.9754, 0.6549], ["O", 0.683, 0.684, 0.3781], ["Ga", 0.6761, 0.3257, 0.3881], ["Ti", 0.5655, 0.0619, 0.6365], ["Ti", 0.5432, 0.8843, 0.519], ["O", 0.6042, 0.718, 0.6153], ["O", 0.6015, 0.4729, 0.5754], ["O", 0.502, 0.1272, 0.5702], ["O", 0.3857, 0.9123, 0.3439], ["O", 0.1929, 0.9679, 0.5152], ["Ga", 0.1069, 0.0005, 0.5751], ["O", 0.633, 0.3111, 0.2244], ["Ga", 0.7918, 0.3788, 0.2629], ["Ti", 0.7498, 0.6676, 0.7883], ["O", 0.1351, 0.8729, 0.6207], ["O", 0.3967, 0.1494, 0.4328], ["Ga", 0.4423, 0.409, 0.7991], ["O", 0.5439, 0.799, 0.3309], ["Ga", 0.2934, 0.5565, 0.477], ["Ti", 0.8116, 0.8019, 0.6803], ["O", 0.0701, 0.6937, 0.7064], ["O", 0.7828, 0.4554, 0.3315], ["Ti", 0.6511, 0.9112, 0.7545], ["O", 0.1698, 0.179, 0.7132], ["Ti", 0.7173, 0.3729, 0.7196], ["O", 0.1027, 0.6007, 0.3412], ["O", 0.3952, 0.2523, 0.5225], ["O", 0.0612, 0.0179, 0.8362], ["Ga", 0.3688, 0.0694, 0.3633], ["O", 0.6325, 0.2802, 0.6534], ["O", 0.2202, 0.0636, 0.3303], ["Ti", 0.6988, 0.6512, 0.5725], ["Ga", 0.0197, 0.2054, 0.7356], ["O", 0.9246, 0.9366, 0.5507], ["O", 0.9168, 0.6877, 0.8187], ["O", 0.3462, 0.6802, 0.4168], ["O", 0.8164, 0.4068, 0.5501], ["O", 0.633, 0.2217, 0.8888], ["Ga", 0.2512, 0.7499, 0.3785], ["Ga", 0.8411, 0.9348, 0.4807], ["O", 0.937, 0.448, 0.8667], ["O", 0.8098, 0.3219, 0.4348], ["O", 0.9597, 0.7762, 0.319], ["O", 0.562, 0.173, 0.3439], ["O", 0.9887, 0.0628, 0.3406], ["O", 0.0449, 0.3302, 0.3727], ["O", 0.0588, 0.2769, 0.807], ["Ti", 0.5872, 0.0042, 0.3282], ["Ga", 0.7185, 0.5992, 0.4363], ["Ti", 0.101, 0.5443, 0.6918], ["Ti", 0.3862, 0.0816, 0.5033], ["O", 0.7369, 0.283, 0.7796], ["Ga", 0.944, 0.6207, 0.3513], ["Ga", 0.0523, 0.8124, 0.469], ["O", 0.8882, 0.4229, 0.6887], ["O", 0.177, 0.3645, 0.2823], ["O", 0.7466, 0.7002, 0.5002], ["O", 0.6493, 0.0385, 0.2576], ["Ti", 0.7977, 0.2705, 0.8505], ["O", 0.047, 0.543, 0.6128], ["O", 0.9713, 0.2761, 0.5701], ["O", 0.0774, 0.3447, 0.6816], ["O", 0.5975, 0.4084, 0.4312], ["O", 0.4366, 0.9308, 0.8995], ["O", 0.6606, 0.753, 0.7299], ["O", 0.9602, 0.8968, 0.435], ["O", 0.8473, 0.0587, 0.76], ["O", 0.1619, 0.8414, 0.4073], ["O", 0.284, 0.6121, 0.8638], ["O", 0.4637, 0.9646, 0.4834], ["O", 0.3051, 0.3445, 0.8557], ["Ti", 0.4146, 0.6779, 0.614], ["O", 0.7255, 0.0636, 0.3753], ["O", 0.1038, 0.1593, 0.5953], ["Ga", 0.923, 0.4878, 0.4841], ["O", 0.2519, 0.3738, 0.4965], ["O", 0.3617, 0.2559, 0.6445], ["H", 0.0081, 0.6107, 0.2331], ["H", 0.6097, 0.7898, 0.3069], ["H", 0.7503, 0.1095, 0.2569], ["H", 0.5856, 0.2099, 0.2276], ["H", 0.697, 0.8146, 0.8631], ["H", 0.2373, 0.2442, 0.8543], ["H", 0.5077, 0.0302, 0.8948], ["H", 0.596, 0.2847, 0.89]]}, "structure_after_r2scan": {"lattice_angstrom": [[10.97, 0.0, 0.0], [-5.485, 9.5, 0.0], [0.0, 0.0, 24.033]], "sites_fractional": [["W", 0.1181, 0.6056, 0.0601], ["S", 0.7869, 0.2736, 0.995], ["S", 0.7871, 0.2735, 0.1245], ["W", 0.2845, 0.9394, 0.0602], ["S", 0.9524, 0.6071, 0.9944], ["S", 0.9515, 0.6076, 0.1247], ["W", 0.119, 0.1066, 0.0602], ["S", 0.7859, 0.7744, 0.9938], ["S", 0.7847, 0.7732, 0.1246], ["W", 0.2855, 0.4402, 0.0596], ["S", 0.9533, 0.1068, 0.9943], ["S", 0.9518, 0.1063, 0.1253], ["W", 0.4518, 0.7731, 0.0594], ["S", 0.119, 0.4399, 0.9941], ["S", 0.1195, 0.4395, 0.1253], ["W", 0.4521, 0.2741, 0.0605], ["S", 0.1194, 0.9405, 0.9944], ["S", 0.118, 0.9395, 0.1254], ["W", 0.6186, 0.6072, 0.0589], ["S", 0.2854, 0.2729, 0.9948], ["S", 0.2853, 0.2741, 0.1255], ["W", 0.7855, 0.9404, 0.0596], ["S", 0.4513, 0.6067, 0.9937], ["S", 0.4527, 0.607, 0.1247], ["W", 0.6189, 0.1066, 0.0598], ["S", 0.2831, 0.7718, 0.9952], ["S", 0.2852, 0.7724, 0.1254], ["W", 0.7852, 0.4402, 0.0597], ["S", 0.4507, 0.1071, 0.9958], ["S", 0.4519, 0.1065, 0.1253], ["W", 0.9521, 0.7742, 0.0595], ["S", 0.6182, 0.4392, 0.9941], ["S", 0.6192, 0.4426, 0.1246], ["W", 0.9535, 0.2734, 0.0597], ["S", 0.6192, 0.9401, 0.9944], ["S", 0.6185, 0.9393, 0.1247], ["Ga", 0.0347, 0.6129, 0.825], ["O", 0.6081, 0.9872, 0.6997], ["O", 0.2947, 0.7212, 0.6711], ["O", 0.7769, 0.17, 0.6249], ["O", 0.4993, 0.8609, 0.7972], ["Ga", 0.1637, 0.2422, 0.3409], ["O", 0.2172, 0.9716, 0.743], ["O", 0.0937, 0.4879, 0.4803], ["O", 0.7609, 0.8585, 0.8299], ["O", 0.8202, 0.1355, 0.8687], ["Ti", 0.0403, 0.9457, 0.3593], ["Ga", 0.0616, 0.3045, 0.4947], ["O", 0.6135, 0.5551, 0.8292], ["Ga", 0.2226, 0.3175, 0.6473], ["O", 0.3493, 0.4964, 0.7659], ["Ga", 0.0752, 0.8919, 0.7988], ["O", 0.3992, 0.0412, 0.6752], ["O", 0.7406, 0.9993, 0.5418], ["Ga", 0.0126, 0.6935, 0.5959], ["Ti", 0.4034, 0.3569, 0.4528], ["Ti", 0.221, 0.4654, 0.8169], ["O", 0.1862, 0.7993, 0.8275], ["Ti", 0.3328, 0.1626, 0.7138], ["O", 0.1163, 0.5406, 0.7728], ["O", 0.4735, 0.5619, 0.451], ["Ga", 0.8825, 0.2152, 0.394], ["O", 0.3979, 0.6965, 0.5365], ["O", 0.9012, 0.617, 0.4262], ["Ti", 0.0655, 0.4228, 0.3091], ["O", 0.5031, 0.9067, 0.5985], ["O", 0.8754, 0.2773, 0.308], ["Ti", 0.8988, 0.3681, 0.6044], ["O", 0.9332, 0.848, 0.7383], ["O", 0.7356, 0.561, 0.7299], ["O", 0.3113, 0.3198, 0.39], ["O", 0.0135, 0.6883, 0.5199], ["O", 0.858, 0.7105, 0.621], ["O", 0.974, 0.4846, 0.2456], ["Ga", 0.5095, 0.299, 0.5966], ["Ti", 0.3579, 0.8075, 0.847], ["O", 0.3238, 0.5043, 0.6239], ["O", 0.4644, 0.2863, 0.7607], ["Ti", 0.8887, 0.0865, 0.5928], ["O", 0.9333, 0.145, 0.4581], ["O", 0.6431, 0.8578, 0.4584], ["Ti", 0.2368, 0.862, 0.6842], ["Ga", 0.9223, 0.0654, 0.8354], ["Ti", 0.5491, 0.7235, 0.4052], ["O", 0.8627, 0.9773, 0.6546], ["O", 0.687, 0.6981, 0.3798], ["Ga", 0.6802, 0.3385, 0.3884], ["Ti", 0.5767, 0.0765, 0.6396], ["Ti", 0.5461, 0.8955, 0.5223], ["O", 0.6032, 0.7223, 0.6147], ["O", 0.6193, 0.4807, 0.5773], ["O", 0.512, 0.14, 0.5713], ["O", 0.3858, 0.924, 0.3438], ["O", 0.201, 0.9822, 0.5162], ["Ga", 0.1155, 0.012, 0.5772], ["O", 0.6383, 0.2964, 0.2258], ["Ga", 0.7868, 0.3624, 0.27], ["Ti", 0.757, 0.6804, 0.7899], ["O", 0.1414, 0.8801, 0.6209], ["O", 0.4045, 0.1624, 0.4339], ["Ga", 0.4472, 0.4187, 0.801], ["O", 0.5321, 0.7991, 0.3318], ["Ga", 0.2973, 0.5652, 0.4784], ["Ti", 0.8199, 0.8082, 0.6822], ["O", 0.0727, 0.7024, 0.7087], ["O", 0.7776, 0.4675, 0.3298], ["Ti", 0.6613, 0.9216, 0.7559], ["O", 0.1817, 0.1965, 0.7174], ["Ti", 0.7274, 0.3894, 0.7192], ["O", 0.106, 0.609, 0.3424], ["O", 0.4054, 0.2671, 0.524], ["O", 0.0661, 0.0288, 0.8383], ["Ga", 0.3729, 0.0823, 0.3643], ["O", 0.6226, 0.2817, 0.6603], ["O", 0.2232, 0.0832, 0.3336], ["Ti", 0.7019, 0.6595, 0.5732], ["Ga", 0.0273, 0.219, 0.7372], ["O", 0.9391, 0.96, 0.548], ["O", 0.923, 0.6991, 0.8203], ["O", 0.3486, 0.693, 0.419], ["O", 0.8321, 0.4152, 0.5469], ["O", 0.6281, 0.2356, 0.8855], ["Ga", 0.2546, 0.7614, 0.3794], ["Ga", 0.8425, 0.9479, 0.4805], ["O", 0.9411, 0.4582, 0.8681], ["O", 0.8218, 0.3347, 0.4286], ["O", 0.9656, 0.7877, 0.3191], ["O", 0.5685, 0.1825, 0.3449], ["O", 0.9902, 0.0726, 0.3411], ["O", 0.0715, 0.3413, 0.3785], ["O", 0.0641, 0.2855, 0.8095], ["Ti", 0.5873, 0.0101, 0.3289], ["Ga", 0.7286, 0.6154, 0.4368], ["Ti", 0.1036, 0.5563, 0.6941], ["Ti", 0.3951, 0.0952, 0.5047], ["O", 0.7535, 0.3036, 0.7787], ["Ga", 0.9447, 0.6274, 0.3488], ["Ga", 0.0618, 0.8295, 0.4697], ["O", 0.8927, 0.4359, 0.6831], ["O", 0.1797, 0.3653, 0.2833], ["O", 0.7542, 0.7132, 0.5013], ["O", 0.651, 0.0358, 0.2577], ["Ti", 0.7978, 0.284, 0.8517], ["O", 0.064, 0.561, 0.6113], ["O", 0.9876, 0.2841, 0.5661], ["O", 0.0804, 0.3549, 0.6819], ["O", 0.6066, 0.4243, 0.433], ["O", 0.4403, 0.9427, 0.898], ["O", 0.6667, 0.7628, 0.7304], ["O", 0.9641, 0.908, 0.4355], ["O", 0.8567, 0.0679, 0.76], ["O", 0.1678, 0.8572, 0.4071], ["O", 0.288, 0.6222, 0.8646], ["O", 0.467, 0.9747, 0.4848], ["O", 0.313, 0.3576, 0.8581], ["Ti", 0.4158, 0.6869, 0.6155], ["O", 0.7179, 0.0545, 0.3782], ["O", 0.1071, 0.1622, 0.6034], ["Ga", 0.9301, 0.4986, 0.48], ["O", 0.2516, 0.3778, 0.4941], ["O", 0.3669, 0.266, 0.6455], ["H", 0.0038, 0.5678, 0.2231], ["H", 0.5893, 0.784, 0.3052], ["H", 0.7531, 0.0826, 0.2535], ["H", 0.6018, 0.1976, 0.2187], ["H", 0.7043, 0.827, 0.8633], ["H", 0.248, 0.2566, 0.8596], ["H", 0.5092, 0.0432, 0.8939], ["H", 0.601, 0.3018, 0.8986]]}, "definitions": "The barrier for holes is the channel's valence edge less the insulator's, and that for electrons is the insulator's conduction edge less the channel's. By our own rule, the glass's valence edge passes over one filled level for every 20 anions, which in oxides usually puts it 0.2 to 0.7 eV under the highest, and with nitrogen can put it further. Its conduction edge passes over up to as many empty levels that are spread over fewer than ten atoms.", "run_times": ["r²SCAN and HSE06 on the channel in our DFT code, 2 runs (3 to 12 atoms): 22 to 28 s each on 16 vCPUs (AMD EPYC, Intel Xeon).", "melt, quench and vibrations of the glass with PET-MAD, 6 runs (110 atoms): 2,395 to 4,242 s each on 4 vCPUs (AMD EPYC).", "r²SCAN relaxation of the glass in our DFT code, 6 runs (110 atoms): 220 to 949 s each on 16 vCPUs (AMD EPYC, Intel Xeon).", "levels of the glass in our DFT code, once with HSE06 and twice with dielectric-dependent PBE0, 6 runs (110 atoms): 337 to 811 s each on 16 vCPUs (AMD EPYC, Intel Xeon).", "melt and quench of the film with PET-MAD, 16 runs (133 atoms): 2,153 to 2,574 s each on 4 vCPUs (AMD EPYC).", "relaxation of the sheet on the film with PET-MAD and D3, 16 runs (169 atoms): 456 to 1,053 s each on 4 vCPUs (AMD EPYC).", "r²SCAN+rVV10 relaxation of the stack in our DFT code, 16 runs (169 atoms): 63 to 134 s each on 16 vCPUs (AMD EPYC, Intel Xeon)."]}